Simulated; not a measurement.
{"capacitor": "A film of polar (Pca2₁) Hf₀.₅Zr₀.₅O₂ (001), 8 cation planes thick, at the polar bulk's lattice, on Ti-ended TiN(111) and under Mo(110)", "model": "It's a periodic stack at 0 K, which starts as one domain with abrupt, coherent interfaces, though the search may move their outermost anions. The two electrodes' slabs touch across the cell's boundary, which shorts the capacitor. The cell's area is 79.2 Å², each plane has 6 of the film's cations, and the electrodes are strained onto it. The alloy is one ordered arrangement, with the same composition in every layer, so its gap can differ from a random alloy's. Unless a change is named, the film starts stoichiometric, with each face ending in half of a plane of O, one for each outermost cation. Polarisation is counted from the cubic fluorite's, with every O kept between its two planes of cations.", "method": "Plane-wave PAW DFT in VASP 6.6.1 at 520 eV, with 2 irreducible k-points, Gaussian smearing of 0.15 eV and no spin. For each face the learned potential PET-MAD proposed structures, from a basin-hopping search of the registry and the outermost atoms' places, at one orientation of the electrode. Where it found several low ones, they were ranked by three DFT steps each, in a film of 6 cation planes whose middle was held as in the bulk. PET-MAD alone chose the two electrodes' registry on each other. The whole stack's atoms and its third cell vector were then relaxed in r²SCAN+rVV10, with PET-MAD proposing the steps. Every other method is a single point on that structure. A barrier is the distance from the Fermi level to the film's band edge, extrapolated to its outermost cations along the straight line of the electrostatic potential at its middle's atoms, whose slope is the field. In a polar (001) fluorite that line is fitted with a tail from each face, which falls to 31% a plane, so its field is the one that the middle would have without the faces' distortions. r²SCAN+rVV10's edges are those of a crystal that repeats the film's middle, on a Γ-centred mesh and without spin–orbit coupling. Each other method's edges are those, moved by its difference from r²SCAN+rVV10 in the bulk. r²SCAN+rVV10, PBEsol, LDA and RPBE, whose gaps are too small, are each self-consistent in the whole stack, as is TASK, whose gap is wider. The values with HSE06's edges keep r²SCAN+rVV10's potential and Fermi level in the stack. The polarisation is the Berry phase of the crystal that repeats the middle, and the displacement field adds the electrons' response to the film's field, by PBEsol's optical permittivity. A layer's offset is null where it lacks a fifth or more of the bulk's anions. A contact is a pair within 1.2 times the sum of its covalent radii, and isn't a bond where anions lie between two metals.", "known_errors": "These ideal interfaces miss our marks against measured ones, which are rough, oxidised and full of defects. Our 52 barriers with HSE06's edges are a mean of 0.6 eV (28%) off, counting three that we couldn't calculate as wholly wrong, and their changes between electrodes 0.47 eV (94%), with 71% of signs right. In GaN the Fermi level always came out too near the valence band, by up to 1.2 eV. In our own tests, HSE06 in the whole stack differed from its edges alone by a mean of 0.15 eV, and by up to 0.7 (25%). An electrode twice as thick moved two stacks' barriers by up to 0.07 eV (3%), and Quantum ESPRESSO matched VASP's PBEsol barriers to a mean of 0.01 eV (under 1%). The barriers' changes on switching also miss our mark. Eight are a mean of 0.7 eV (130%) from measured ones, which is worse than guessing no change. SrRuO₃'s screening length on BaTiO₃ is 2.1 and 3.4 times two measured ones. An electrode twice as thick moved two stacks' changes by 0.05 eV (14 and 10%). The four built-in voltages that we checked against measurements were a mean of 1.3 V (about 190%) off, and two had the wrong sign. These energies have no measured values to be checked against. Faces of nearly the same energy can have very different barriers, and the search can miss a lower one. Between HfO₂, Hf₀.₅Zr₀.₅O₂ and ZrO₂ on one electrode, beyond the usual shift between those films, 30% of the barriers differed by over 0.25 eV (14% of their mean), and the worst by 2.5 eV, which can reverse the change on switching. So such a difference may come from the face that was found, and not from the film or electrode.", "numerical_checks": {"polarised_upwards": "The relaxation took 10 DFT points, and left a largest force of 0.018 eV/Å. With the faces' tails fitted, r²SCAN+rVV10's voltage across the film, as the top's barrier less the bottom's, is 0.60 V, where a plain line gives 0.47. A single point with spin, repeated with a tighter tolerance as it hadn't settled, ended with moments of up to 0.28 µB, on Ti, and an energy 0.056 eV a cell lower. A finer k-mesh moves PBEsol's barriers by up to 0.016 eV (0.4% of its gap), and the voltage across the film from 0.552 to 0.574 V (by 4%). Spin moves r²SCAN+rVV10's barriers by up to 0.032 eV (0.7% of its gap), and the voltage across the film from 0.604 to 0.642 V (by 6%).", "polarised_downwards": "The relaxation took 13 DFT points, and left a largest force of 0.023 eV/Å. With the faces' tails fitted, r²SCAN+rVV10's voltage across the film, as the top's barrier less the bottom's, is 1.10 V, where a plain line gives 0.95. A single point with spin ended with moments of up to 0.28 µB, on Ti, and an energy 0.048 eV a cell lower. A finer k-mesh moves PBEsol's barriers by up to 0.020 eV (0.5% of its gap), and the voltage across the film from 0.953 to 0.984 V (by 3%). Spin moves r²SCAN+rVV10's barriers by up to 0.011 eV (0.2% of its gap), and the voltage across the film from 1.102 to 1.095 V (by 1%)."}, "the_film's_bulk": {"lattice": "stress-free", "atoms_in_its_cell": 12, "that_cell's_r²SCAN+rVV10_edges_A": [5.245, 5.035, 5.057], "angles_deg": [90.0, 90.0, 90.0], "gaps_eV": {"r²SCAN+rVV10": 4.59, "PBEsol": 4.03, "LDA": 3.97, "RPBE": 4.14, "TASK": 5.33, "HSE06": 5.75}, "the_polar_phase's_r²SCAN+rVV10_polarisation_across_the_film_uC_per_cm2": 54.7, "its_PBEsol_optical_permittivity": 5.22}, "the_bottom_electrode": {"crystal": "rock-salt TiN", "face": "Ti-ended TiN(111)", "r²SCAN+rVV10_bulk_a_b_c_A": [4.222, 4.222, 4.222], "principal_strains_to_fit_the_film_percent": [1.4, 1.2], "atomic_planes": 7, "atoms_in_its_first_plane": {"Ti": 10}}, "the_top_electrode": {"crystal": "bcc Mo", "face": "Mo(110)", "r²SCAN+rVV10_bulk_a_b_c_A": [3.14, 3.14, 3.14], "principal_strains_to_fit_the_film_percent": [2.6, 0.7], "atomic_planes": 5, "atoms_in_its_first_plane": {"Mo": 11}}, "on_switching": {"about": "Each polarity has its own lowest interfaces, so these include any change in their bonding or registry, which a real electrode may not follow. The effective screening length is ε₀ times the barrier's change over the displacement field's, and is negative where that bonding outweighs the imperfect screening.", "the_bottom_electrode": {"electron_barrier_with_the_polarisation_pointing_away_less_towards_it_eV": {"r²SCAN+rVV10": 0.64, "PBEsol": 0.54, "LDA": 0.52, "RPBE": 0.56, "TASK": 0.74, "the_methods_agree_in_sign": "yes", "PBEsol_on_a_finer_k-mesh": 0.54, "r²SCAN+rVV10_with_spin": 0.61}, "r²SCAN+rVV10_effective_screening_length_A": 0.055}, "the_top_electrode": {"electron_barrier_with_the_polarisation_pointing_away_less_towards_it_eV": {"r²SCAN+rVV10": -0.14, "PBEsol": -0.14, "LDA": -0.14, "RPBE": -0.15, "TASK": -0.17, "the_methods_agree_in_sign": "yes", "PBEsol_on_a_finer_k-mesh": -0.13, "r²SCAN+rVV10_with_spin": -0.16}, "r²SCAN+rVV10_effective_screening_length_A": -0.012}, "built-in_voltage_as_the_top's_electron_barrier_less_the_bottom's_interpolated_to_no_displacement_field_V": {"r²SCAN+rVV10": 0.9, "PBEsol": 0.79, "LDA": 0.78, "RPBE": 0.84, "TASK": 1.01, "the_methods_agree_in_sign": "yes"}, "mean_of_the_two_electron_barriers_upwards_less_downwards_eV": {"r²SCAN+rVV10": 0.39, "PBEsol": 0.34, "LDA": 0.33, "RPBE": 0.36, "TASK": 0.45, "the_methods_agree_in_sign": "yes"}, "energy_polarised_upwards_less_downwards_J_per_m2": {"r²SCAN+rVV10": -0.62, "PBEsol": -0.48, "LDA": -0.4, "RPBE": -0.64, "the_methods_agree_in_sign": "yes", "PBEsol_on_a_finer_k-mesh": -0.48, "r²SCAN+rVV10_with_spin": -0.62}, "r²SCAN+rVV10_voltage_on_the_top_electrode_that_would_make_both_equally_stable_to_first_order_V": 0.61}, "polarised_upwards": {"outcome": "It stays polar, with 110% of the bulk's polarisation across its middle.", "between_the_outermost_cation_planes_A": 17.6, "barriers_at_the_bottom_and_top_eV": {"HSE06's edges on r²SCAN+rVV10's line-up": {"for_electrons": [1.44, 2.05], "for_holes": [4.33, 3.73]}, "r²SCAN+rVV10": {"for_electrons": [1.02, 1.62], "for_holes": [3.6, 2.99]}, "PBEsol": {"for_electrons": [0.85, 1.4], "for_holes": [3.2, 2.65]}, "LDA": {"for_electrons": [0.8, 1.35], "for_holes": [3.2, 2.65]}, "RPBE": {"for_electrons": [0.88, 1.47], "for_holes": [3.28, 2.69]}, "TASK": {"for_electrons": [1.27, 1.94], "for_holes": [4.08, 3.41]}, "PBEsol_on_a_finer_k-mesh": {"for_electrons": [0.83, 1.4], "for_holes": [3.22, 2.64]}, "r²SCAN+rVV10_with_spin": {"for_electrons": [0.99, 1.63], "for_holes": [3.63, 2.99]}}, "upward_field_in_the_film_MV_per_cm": {"r²SCAN+rVV10": 3.4, "PBEsol": 3.1, "LDA": 3.1, "RPBE": 3.3, "TASK": 3.8}, "r²SCAN+rVV10_in_the_middle": {"upward_polarisation_of_its_structure_at_no_field_uC_per_cm2": 60.1, "upward_displacement_field_uC_per_cm2": 61.6, "strain_across_the_film_percent": -0.3}, "r²SCAN+rVV10_cation_planes_from_the_bottom": {"height_A": [0.0, 2.49, 5.02, 7.55, 10.07, 12.59, 15.1, 17.6], "cations'_offset_above_their_layer's_anions_A": [null, 0.3, 0.31, 0.31, 0.32, 0.32, 0.32, null], "that_offset_in_the_bulk_A": [0.29, 0.29, 0.29, 0.29, 0.29, 0.29, 0.29, 0.29], "states_at_the_Fermi_level_per_eV_and_cation": [0.19, 0.0086, 0.00094, 7.7e-05, 5.1e-05, 0.0007, 0.0089, 0.15], "cations'_mean_Bader_charge_e": [2.23, 2.66, 2.67, 2.67, 2.67, 2.67, 2.66, 2.25]}, "r²SCAN+rVV10_interfaces": {"bottom": {"outermost_cations_to_the_electrode's_first_plane_A": 2.79, "that_plane's_buckling_A": 0.16, "outermost_non-metals'_heights_beyond_those_cations_A": {"O": [1.41, 1.47, 1.52, 1.55, 1.69, 1.69]}, "contacts_from_the_film_to_the_electrode": [{"pair": "O–Ti", "per_nm2": 22.7, "shortest_and_mean_A": [2.07, 2.15]}, {"pair": "Zr–Ti", "per_nm2": 12.6, "shortest_and_mean_A": [2.93, 3.43]}, {"pair": "Hf–Ti", "per_nm2": 13.9, "shortest_and_mean_A": [2.95, 3.47]}], "Bader_charge_of_the_electrode's_nearer_half_e_per_nm2": 6.18, "outermost_non-metals'_mean_Bader_charges_e": {"O": -1.4}, "search": "PET-MAD relaxed 192 structures, and DFT tried 4. In J/m² over the chosen one they had 0.05, 0.00, 0.08, 0.08 in r²SCAN+rVV10, roughly, and -0.01, 0.00, 0.02, 0.09 on PET-MAD."}, "top": {"outermost_cations_to_the_electrode's_first_plane_A": 2.55, "that_plane's_buckling_A": 0.36, "outermost_non-metals'_heights_beyond_those_cations_A": {"O": [0.22, 0.33, 0.44, 0.76, 0.79, 1.13]}, "contacts_from_the_film_to_the_electrode": [{"pair": "O–Mo", "per_nm2": 11.4, "shortest_and_mean_A": [2.12, 2.19]}, {"pair": "Zr–Mo", "per_nm2": 13.9, "shortest_and_mean_A": [2.78, 3.17]}, {"pair": "Hf–Mo", "per_nm2": 13.9, "shortest_and_mean_A": [2.8, 3.25]}], "Bader_charge_of_the_electrode's_nearer_half_e_per_nm2": 0.21, "outermost_non-metals'_mean_Bader_charges_e": {"O": -1.26}, "search": "PET-MAD relaxed 192 structures, and DFT tried 4. In J/m² over the chosen one they had 0.17, 0.00, 0.04, 0.03 in r²SCAN+rVV10, roughly, and -0.03, 0.00, 0.01, 0.01 on PET-MAD."}}, "r²SCAN+rVV10_structure": {"formula": "O96Hf24Zr24Mo55Ti40N30", "cell_A": [[5.245, 0.0, 0.0], [0.005, 15.105, 0.0], [-1.643, 6.425, 41.055]], "only_these_atoms_are_printed": "those from 0.7 Å inside the outermost cations' planes to 3.7 Å outside", "atoms_x_y_z_A": "Ti 3.41 11.97 -2.88; Ti 0.81 10.46 -2.86; Ti 0.75 13.51 -2.85; Ti 0.78 4.47 -2.80; Ti 3.43 2.87 -2.79; Ti 3.27 14.99 -2.79; Ti 0.69 1.41 -2.77; Ti 3.32 8.99 -2.76; Ti 3.38 5.94 -2.73; Ti 0.76 7.44 -2.72; O 4.32 10.55 -1.69; O 1.71 12.02 -1.69; O 4.25 1.28 -1.55; O 1.46 14.94 -1.52; O 4.13 13.54 -1.47; O 1.45 9.05 -1.41; Hf 5.11 15.01 -0.06; Zr 2.56 2.46 -0.02; Zr 2.53 7.55 -0.02; Hf 5.19 4.96 -0.01; Hf 5.22 9.91 0.05; Zr 2.59 12.57 0.07; O 3.47 5.90 0.64; O 0.82 1.50 0.69; Hf 0.37 12.64 17.50; Zr 2.85 15.10 17.55; Hf 0.23 2.55 17.58; Hf 0.17 7.60 17.64; Zr 2.83 9.80 17.66; Zr 2.87 4.73 17.67; O 2.16 1.88 17.83; O 4.75 0.71 17.93; O 4.25 6.07 18.04; O 1.91 11.47 18.36; O 1.60 6.29 18.39; O 1.33 14.02 18.73; Mo 2.19 2.23 19.98; Mo 0.87 10.32 20.03; Mo 4.90 0.79 20.06; Mo 1.47 7.64 20.12; Mo 1.58 4.89 20.14; Mo 3.21 11.77 20.14; Mo 3.84 8.99 20.15; Mo 4.17 6.27 20.16; Mo 4.51 3.51 20.17; Mo 2.62 14.50 20.34; Mo 0.19 13.11 20.34"}}, "polarised_downwards": {"outcome": "It stays polar, with 80% of the bulk's polarisation across its middle, though at a face it became distorted.", "between_the_outermost_cation_planes_A": 17.48, "barriers_at_the_bottom_and_top_eV": {"HSE06's edges on r²SCAN+rVV10's line-up": {"for_electrons": [0.81, 1.91], "for_holes": [4.92, 3.81]}, "r²SCAN+rVV10": {"for_electrons": [0.38, 1.49], "for_holes": [4.18, 3.08]}, "PBEsol": {"for_electrons": [0.3, 1.26], "for_holes": [3.69, 2.74]}, "LDA": {"for_electrons": [0.27, 1.21], "for_holes": [3.67, 2.74]}, "RPBE": {"for_electrons": [0.32, 1.32], "for_holes": [3.79, 2.79]}, "TASK": {"for_electrons": [0.53, 1.77], "for_holes": [4.76, 3.52]}, "PBEsol_on_a_finer_k-mesh": {"for_electrons": [0.29, 1.28], "for_holes": [3.7, 2.72]}, "r²SCAN+rVV10_with_spin": {"for_electrons": [0.38, 1.47], "for_holes": [4.18, 3.09]}}, "upward_field_in_the_film_MV_per_cm": {"r²SCAN+rVV10": 6.3, "PBEsol": 5.5, "LDA": 5.3, "RPBE": 5.7, "TASK": 7.1}, "r²SCAN+rVV10_in_the_middle": {"upward_polarisation_of_its_structure_at_no_field_uC_per_cm2": -43.9, "upward_displacement_field_uC_per_cm2": -41.0, "strain_across_the_film_percent": 0.3}, "r²SCAN+rVV10_cation_planes_from_the_bottom": {"height_A": [0.0, 2.31, 4.82, 7.37, 9.9, 12.44, 14.98, 17.48], "cations'_offset_above_their_layer's_anions_A": [null, -0.16, -0.24, -0.24, -0.24, -0.24, -0.22, null], "that_offset_in_the_bulk_A": [-0.29, -0.29, -0.29, -0.29, -0.29, -0.29, -0.29, -0.29], "states_at_the_Fermi_level_per_eV_and_cation": [0.3, 0.043, 0.008, 0.00051, 8.5e-05, 0.00043, 0.0074, 0.11], "nearest_phase_of_each_pair_of_neighbouring_layers": ["distorted", "polar downwards", "polar downwards", "polar downwards", "polar downwards", "polar downwards", "polar downwards"], "cations'_mean_Bader_charge_e": [1.97, 2.54, 2.64, 2.67, 2.67, 2.67, 2.67, 2.42]}, "r²SCAN+rVV10_interfaces": {"bottom": {"outermost_cations_to_the_electrode's_first_plane_A": 2.64, "that_plane's_buckling_A": 0.19, "outermost_non-metals'_heights_beyond_those_cations_A": {"O": [1.26, 1.27, 1.29, 1.29, 1.47, 1.56]}, "contacts_from_the_film_to_the_electrode": [{"pair": "O–Ti", "per_nm2": 22.7, "shortest_and_mean_A": [2.09, 2.18]}, {"pair": "Hf–Ti", "per_nm2": 12.6, "shortest_and_mean_A": [2.88, 3.28]}, {"pair": "Zr–Ti", "per_nm2": 13.9, "shortest_and_mean_A": [2.89, 3.38]}], "the_film_is_reconstructed_here": "Its atoms under the outermost cations lie up to 0.9 Å from the bulk's sites.", "Bader_charge_of_the_electrode's_nearer_half_e_per_nm2": 5.9, "outermost_non-metals'_mean_Bader_charges_e": {"O": -1.42}, "search": "PET-MAD relaxed 192 structures, and DFT tried 4. In J/m² over the chosen one they had 0.00, 0.08, 0.08, 0.11 in r²SCAN+rVV10, roughly, and 0.00, 0.01, 0.04, 0.08 on PET-MAD."}, "top": {"outermost_cations_to_the_electrode's_first_plane_A": 2.75, "that_plane's_buckling_A": 0.29, "outermost_non-metals'_heights_beyond_those_cations_A": {"O": [1.09, 1.12, 1.16, 1.3, 1.32, 1.45]}, "contacts_from_the_film_to_the_electrode": [{"pair": "O–Mo", "per_nm2": 18.9, "shortest_and_mean_A": [2.08, 2.19]}, {"pair": "Zr–Mo", "per_nm2": 13.9, "shortest_and_mean_A": [2.93, 3.37]}, {"pair": "Hf–Mo", "per_nm2": 13.9, "shortest_and_mean_A": [2.93, 3.44]}], "Bader_charge_of_the_electrode's_nearer_half_e_per_nm2": 2.87, "outermost_non-metals'_mean_Bader_charges_e": {"O": -1.25}, "search": "PET-MAD relaxed 192 structures, and DFT tried 4. In J/m² over the chosen one they had 0.00, 0.04, 0.14, 0.15 in r²SCAN+rVV10, roughly, and 0.00, 0.05, 0.10, 0.11 on PET-MAD."}}, "r²SCAN+rVV10_structure": {"formula": "O96Hf24Zr24Ti40N30Mo55", "cell_A": [[5.245, 0.0, 0.0], [0.005, 15.105, 0.0], [-1.734, -2.689, 40.992]], "only_these_atoms_are_printed": "those from 0.7 Å inside the outermost cations' planes to 3.7 Å outside", "atoms_x_y_z_A": "N 2.87 7.54 -3.70; N 0.20 9.06 -3.69; Ti 3.73 0.02 -2.74; Ti 1.06 1.53 -2.71; Ti 3.65 3.05 -2.68; Ti 1.07 13.61 -2.67; Ti 1.12 7.57 -2.66; Ti 3.76 5.99 -2.65; Ti 1.03 4.57 -2.61; Ti 3.59 12.09 -2.59; Ti 3.71 9.04 -2.58; Ti 1.06 10.58 -2.55; O 1.96 0.03 -1.56; O 4.55 1.54 -1.47; O 4.43 13.79 -1.29; O 1.86 3.12 -1.29; O 1.87 12.10 -1.27; O 4.52 4.37 -1.26; Zr 2.72 5.00 -0.14; Hf 0.14 12.44 -0.02; Zr 2.70 10.09 -0.02; Hf 0.18 2.75 -0.02; Hf 0.07 7.71 0.02; Zr 3.03 15.01 0.18; O 4.42 13.55 16.80; Hf 0.12 10.11 17.38; Zr 2.65 12.59 17.46; Hf 0.17 5.11 17.48; Zr 2.82 2.41 17.51; Zr 2.80 7.46 17.52; Hf 0.19 0.12 17.53; O 4.62 6.79 18.57; O 1.95 0.78 18.60; O 4.55 1.67 18.64; O 1.86 5.92 18.78; O 1.12 11.39 18.80; O 3.91 10.09 18.93; Mo 0.07 12.97 20.09; Mo 2.24 14.31 20.12; Mo 0.89 7.43 20.13; Mo 4.29 3.23 20.17; Mo 3.72 5.81 20.18; Mo 2.84 11.56 20.19; Mo 1.38 4.50 20.28; Mo 0.34 10.08 20.30; Mo 3.15 8.74 20.35; Mo 1.84 1.94 20.37; Mo 4.57 0.44 20.37"}}, "run_times": ["r²SCAN+rVV10 relaxation of the film's bulk crystal in VASP (12 atoms): 974 s on 32 vCPUs (AMD EPYC).", "r²SCAN+rVV10, PBEsol, LDA, RPBE, TASK band edges of the film's bulk crystal in VASP (12 atoms): 110 s on 32 vCPUs (AMD EPYC).", "HSE06 band edges of the film's bulk crystal in VASP (12 atoms): 2,856 s on 32 vCPUs (AMD EPYC).", "r²SCAN+rVV10 Berry phases and PBEsol optical permittivity of the film's bulk crystal in VASP (12 atoms): 1,084 s on 32 vCPUs (AMD EPYC).", "r²SCAN+rVV10 relaxation of an electrode's bulk crystal in VASP, 2 runs (2 to 8 atoms): 164 to 752 s each on 16 vCPUs (AMD EPYC).", "search for an interface's structure with the learned potential PET-MAD, 4 runs (127 to 142 atoms): 795 to 1,125 s each on 32 vCPUs (AMD EPYC).", "first relaxation of a capacitor with the learned potential PET-MAD, 16 runs (163 to 269 atoms): 22 to 47 s each on 8 vCPUs (AMD EPYC, Intel Xeon).", "r²SCAN+rVV10 relaxation of a capacitor in VASP, with steps from PET-MAD, 18 runs (163 to 269 atoms): 1,521 to 32,149 s each on 32 vCPUs (AMD EPYC, Intel Xeon).", "search for the contact between two electrodes with the learned potential PET-MAD (125 atoms): 77 s on 32 vCPUs (AMD EPYC).", "r²SCAN+rVV10 single point of a capacitor in VASP, with Bader charges by critic2, 2 runs (269 atoms): 3,963 to 5,411 s each on 32 vCPUs (AMD EPYC).", "PBEsol, LDA, RPBE single points of a capacitor in VASP, 2 runs (269 atoms): 3,889 to 3,951 s each on 32 vCPUs (AMD EPYC, Intel Xeon).", "PBEsol single point of a capacitor in VASP, 2 runs (269 atoms): 5,507 to 6,831 s each on 32 vCPUs (AMD EPYC, Intel Xeon).", "r²SCAN+rVV10 single point of a capacitor with spin in VASP, 2 runs (269 atoms): 6,616 to 10,869 s each on 32 vCPUs (AMD EPYC, Intel Xeon).", "tighter r²SCAN+rVV10 single point of a capacitor with spin in VASP (269 atoms): 21,511 s on 32 vCPUs (AMD EPYC).", "TASK single point of a capacitor in VASP, 2 runs (269 atoms): 3,902 to 4,831 s each on 32 vCPUs (AMD EPYC).", "r²SCAN+rVV10 band edges and Berry phase of a crystal that repeats the film's middle in VASP, 2 runs (12 atoms): 70 to 259 s each on 32 vCPUs (AMD EPYC, Intel Xeon)."]}